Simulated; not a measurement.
{"formula": "Ba2Zr7O16", "space_group": "R-3", "property": "point defect", "of": {"defect": "F on O's site", "site": ["O", "18f", 0.0054, 0.2693, 0.9551]}, "method": {"name": "HSE06 supercell at one k-point, with the atoms held where r²SCAN left them after a search in PBEsol, and corrected for its size", "program": "VASP 6.6.1, with our DFT code for the band gap and the permittivities, and pydefect 0.10.1 for the correction"}, "notes": ["Only the nearest neighbours are listed, so longer bonds may be left out.", "The remaining notes are on the crystal's structure and ground state.", "The gap in r²SCAN is typically 20 to 30% too narrow, by our tests."], "caution": "Some of these results are doubtful; see the notes after them.", "values": {"host_band_gap_eV": 5.42, "stable_charges": [1, 0], "further_charges_may_be_stable": true, "transition_levels": [{"charges": "+1/0", "above_valence_band_eV": 5.01, "below_conduction_band_eV": 0.42}]}, "structure": {"cell": {"a": 6.479, "c": 27.197}, "sites": [["Ba", "6c", 0, 0, 0.3337], ["Zr", "3a", 0, 0, 0], ["Zr", "18f", 0.0021, 0.3689, 0.8837], ["O", "6c", 0, 0, 0.2342], ["O", "6c", 0, 0, 0.4315], ["O", "18f", 0.0054, 0.2693, 0.9551], ["O", "18f", 0.0132, 0.2889, 0.1374]], "relaxed_in": "r²SCAN", "starting_structure": "a calculated one from the Materials Project"}, "ground_state": {"method": "r²SCAN", "program": "our DFT code", "energy_above_hull_meV_per_atom": 34, "magnetic_order": "none"}, "notes_on_the_results": {"notes": ["Charges from +1 to −1 were calculated, in a supercell of 75 atoms whose images lie 9.8 Å apart. There, at one mean-value k-point, away from Γ, VASP relaxed twelve defect structures with PBEsol, and then, with r²SCAN, the best at each charge that the defect held. A relaxation stops, often at its first step in the second functional, once it is predicted to gain under 4 meV more in the first or 8 meV in the second, and that gain is counted. One that runs out of steps may have up to 50 meV left. The size correction (after Kumagai and Oba) uses a static permittivity of 21 to 24 by axis. Of three sites it is on the one that is lowest at a charge of +1, by 0.38 and 0.60 eV in PBEsol. Its other charges were started only there, and on another site its levels may differ. Of the four sites that O has, only three were calculated.", "VASP then ran HSE06 on two of the defect's structures and on the perfect cell, with the atoms held. Those are the states that were stable in r²SCAN or might become so, and the hybrid hasn't tested any other charge. The valence-band top is the perfect cell's highest level, moved by r²SCAN's step from its k-point to the true top, and the gap of 5.4 eV is HSE06's by our DFT code.", "As the Fermi level rises through the gap, the defect's charge goes from +1 to 0. (+1/0) lies 5.01 eV above the valence-band top and 0.42 eV below the conduction-band bottom. No negative state was found to be stable in the gap (but no starting structure put a second electron into the first one's distortion).", "Counting from the valence-band top, the study from r²SCAN's energies, in the same gap, has (+1/0) at 4.85 eV. That study's energy at a charge of 0 isn't plain r²SCAN's, whose self-interaction tends to spread a carrier. The trapped electron's energy is taken from its orbital, as calculated in the same structure without that carrier. Not all of that study's levels are settled.", "At a charge of +1, it has 2 Zr at 2.22 to 2.27 Å and 2 Ba at 2.73 to 2.76 Å, where O had 2 Zr at 2.05 to 2.12 Å and 2 Ba at 2.68 to 2.71 Å. At a charge of 0, with one unpaired electron and 48% of the atoms' spin on one Zr, it has 2 Zr at 2.25 to 2.29 Å and 2 Ba at 2.70 to 2.74 Å, where O had 2 Zr at 2.05 to 2.12 Å and 2 Ba at 2.68 to 2.71 Å.", "With self-interaction taken out, the study in r²SCAN traps an electron 0.57 eV from the conduction-band bottom, at a charge of 0. Methods can differ by half an eV or more on such a carrier, even on one structure.", "At a charge of −1 the extra electrons spread widely from each of the search's usual starting structures that settled in PBEsol, whose conduction band lies too low. So four distorted starting structures were relaxed again at a k-point where that band lies 0.10 eV higher. None gave a settled structure with those electrons localised in the gap. A DX centre isn't ruled out.", "HSE06 often makes so wide a gap too narrow, by a few tenths of an eV or, in the widest, by over 2 eV, so levels may lie further from one edge or both than is given, and one just inside the true gap may be missed."], "on_the_method": {"known_error": "Twenty donors' levels were 0.13 eV from measured ones on average, but the eight deeper than 0.1 eV were 0.3 off and the worst 1.2."}}, "run_times": {"this_property": ["Our DFT code, r²SCAN single point (25 atoms, 32 k-points): 13 s on 4 vCPUs (Intel Xeon Platinum 8259CL).", "Our DFT code, HSE06 single point with band energies (25 atoms, 25 k-points, bands at 4 k-points): 82 s on 16 vCPUs (AMD EPYC).", "Our DFT code, r²SCAN single point with band energies (25 atoms, 81 k-points, bands at 4 k-points): 16 s on 4 vCPUs (AMD EPYC).", "Our DFT code, r²SCAN DFPT Γ-point phonons, permittivity and Born charges with their ground state (25 atoms, 32 k-points, further k-points of its own for the field's response): 55 s on 16 vCPUs (Intel Xeon).", "pydefect, finite-size charge corrections, 16 runs: 2 to 4 s each on 4 vCPUs, summing to 45 s.", "Its runs, timed or not, include those on the perfect crystal, and the semilocal search for the defect's structures."]}}